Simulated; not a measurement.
{"series": "Quadrupole couplings: single H atoms in oxygen vacancies in amorphous In–Ga–Zn oxide (In:Ga:Zn = 4:2:3)", "what_changes": "the site", "about": "These values are gathered from the members' own records, and the series may have further members that aren't given here. A pair of members is compared in the methods that have both. The methods disagree on it if two put it in opposite orders, each by more than any stated margin, and it's otherwise too close to tell if one is within that margin. Signs are counted likewise. A percentage is null where the mean size is within the margin. Agreement between methods doesn't show that they're right.", "quantities": [{"quantity": "the size of ⁷¹Ga's C_Q at the nearest metal to an H on metal at charge −1 (with two electrons trapped on metals), in MHz", "methods_and_checks": ["Plane-wave PAW DFT in VASP 6.6.1, with the potentials In_d, Ga_d_GW, Zn, O and H, at 450 eV, in a periodic amorphous cell of about 72 metal atoms, made self-consistent at the one k-point (¼, ¼, ¼). Each run begins with a rough one in PBEsol, which in a charged cell gives a BRMIX warning, as it starts from neutral atoms. Every run is a single point at a structure that r²SCAN relaxed in our DFT code, in a cell that a learned potential had quenched. A defect's structure is a minimum from a search about one site. It needn't be the lowest there, nor its charge the stable one. The cell has one defect for about 100 O, and a uniform background cancels any charge. Its O are matched to the perfect film's by the least movement, which also names any vacant site, and a distance from the defect is from the nearest of that site and its H. r²SCAN and LAK are meta-GGAs, and HSE06 is a screened hybrid. A quadrupole coupling, as NMR sees it, is C_Q = eQV_zz/h, where V_zz is the largest principal value in size of the electric field gradient at the nucleus, with the atoms at rest and no spin. η is that tensor's asymmetry, from 0 to 1, and near 1 the sign of C_Q means little. Q is 2.85783 for ²H, −25.58 for ¹⁷O, 772 for ¹¹⁵In, 107 for ⁷¹Ga and 122 for ⁶⁷Zn, in mb (Pyykkö, Mol. Phys. 116, 1328, 2018), the last good to 8%. The cores are frozen, so their polarisation is left out. The atoms described are any H, any hydroxyl's O, the nearest metal to any H on metal and, where electrons are trapped, the nearby metal or pair of metals whose spheres gain most s electrons in r²SCAN. Beside an H, those must also match the metals that hold the electrons in our DFT code. If that leaves no O or no metal, the most changed one is added, which is that within 4 Å whose 1s level the defect moves most, up or down. In, Ga and Zn count as bonded to O within 2.65, 2.35 and 2.5 Å, and to H within 2.45, 2.2 and 2.25, and H to O within 1.3. Against PySCF's r²SCAN with all electrons in 11 small molecules, the gradients at In, Ga and Zn were on average 10 to 12% too small with the usual potentials, and 2 to 4% with semicore ones, which free the next s and p shells. With either they were about 4% too small at O, and 3% too large at H. In four cells of amorphous InGaZnO₄, semicore potentials raised In's by 10%, Ga's by 9% and Zn's by 4%. No value here is corrected for that. In five defects' cells with the usual potentials, a cutoff of 600 eV or four k-points moved an element's in r²SCAN by under 1% on average. No larger cell was tried, and no second code has repeated a film. Against seven measured couplings of Zn, Ga and O in crystalline oxides and hydroxides, r²SCAN's median miss was 20%, which misses our bar of 15%, LAK's 20% and HSE06's 18%. r²SCAN's were 20 to 26% too small at three Ga, 43% at the one Zn, and up to 17% too large at three O. With semicore potentials, which we tried afterwards, its median miss was 18%. We found none at In or H, or in a film."], "members": [{"member": "cell 1, site 120, Ga 44 (3 O and 1 H)", "note": "Its form is of a sort that in HSE06 is almost never as stable as charge +1, except in Ga-rich films with no In.", "r²SCAN": 24.5, "LAK": 24.6, "HSE06": 25.0}, {"member": "cell 1, site 121, Ga 37 (3 O and 1 H)", "note": "Its form lies over another that a wider search found at its site. Its form is of a sort that in HSE06 is almost never as stable as charge +1, except in Ga-rich films with no In.", "r²SCAN": 25.9, "LAK": 25.9, "HSE06": 26.3}, {"note": "Its form is shallow in r²SCAN, and may ionise in a larger cell. Its form is of a sort that in HSE06 is almost never as stable as charge +1, except in Ga-rich films with no In.", "r²SCAN": 30.2, "LAK": 30.3, "HSE06": 31.1}, {"note": "Its form lies over another that a wider search found at its site. Its form is of a sort that in HSE06 is almost never as stable as charge +1, except in Ga-rich films with no In.", "r²SCAN": 17.4, "LAK": 17.3, "HSE06": 17.6}, {"member": "cell 3, site 76, Ga 34 (5 O and 1 H)", "note": "Its form lies over another that a wider search found at its site. Its form is of a sort that in HSE06 is almost never as stable as charge +1, except in Ga-rich films with no In.", "r²SCAN": 15.3, "LAK": 15.4, "HSE06": 15.9}, {"member": "cell 5, site 96, Ga 39 (4 O and 1 H)", "note": "Its form is shallow in r²SCAN, and may ionise in a larger cell. Its form leaves a lasting rearrangement of the film. Its form lies over another that a wider search found at its site. Its form is of a sort that in HSE06 is almost never as stable as charge +1, except in Ga-rich films with no In.", "r²SCAN": 15.9, "LAK": 16.0}, {"member": "cell 6, site 152, Ga 45 (3 O and 1 H)", "note": "Its form is shallow in r²SCAN, and may ionise in a larger cell. Its form lies over another that a wider search found at its site. Its form is of a sort that in HSE06 is almost never as stable as charge +1, except in Ga-rich films with no In.", "r²SCAN": 22.7, "LAK": 22.9, "HSE06": 23.2}, {"member": "cell 6, site 86, Ga 47 (3 O and 1 H)", "note": "Its form is shallow in r²SCAN, and may ionise in a larger cell. Its form is of a sort that in HSE06 is almost never as stable as charge +1, except in Ga-rich films with no In.", "r²SCAN": 27.3, "LAK": 27.3, "HSE06": 28.2}]}, {"quantity": "the size of ⁷¹Ga's C_Q at the nearest metal to an H on metal at charge +1, in MHz", "methods_and_checks": ["Plane-wave PAW DFT in VASP 6.6.1, with the potentials In_d, Ga_d_GW, Zn, O and H, at 450 eV, in a periodic amorphous cell of about 72 metal atoms, made self-consistent at the one k-point (¼, ¼, ¼). Each run begins with a rough one in PBEsol, which in a charged cell gives a BRMIX warning, as it starts from neutral atoms. Every run is a single point at a structure that r²SCAN relaxed in our DFT code, in a cell that a learned potential had quenched. A defect's structure is a minimum from a search about one site. It needn't be the lowest there, nor its charge the stable one. The cell has one defect for about 100 O, and a uniform background cancels any charge. Its O are matched to the perfect film's by the least movement, which also names any vacant site, and a distance from the defect is from the nearest of that site and its H. r²SCAN and LAK are meta-GGAs, and HSE06 is a screened hybrid. A quadrupole coupling, as NMR sees it, is C_Q = eQV_zz/h, where V_zz is the largest principal value in size of the electric field gradient at the nucleus, with the atoms at rest and no spin. η is that tensor's asymmetry, from 0 to 1, and near 1 the sign of C_Q means little. Q is 2.85783 for ²H, −25.58 for ¹⁷O, 772 for ¹¹⁵In, 107 for ⁷¹Ga and 122 for ⁶⁷Zn, in mb (Pyykkö, Mol. Phys. 116, 1328, 2018), the last good to 8%. The cores are frozen, so their polarisation is left out. The atoms described are any H, any hydroxyl's O, the nearest metal to any H on metal and, where electrons are trapped, the nearby metal or pair of metals whose spheres gain most s electrons in r²SCAN. Beside an H, those must also match the metals that hold the electrons in our DFT code. If that leaves no O or no metal, the most changed one is added, which is that within 4 Å whose 1s level the defect moves most, up or down. In, Ga and Zn count as bonded to O within 2.65, 2.35 and 2.5 Å, and to H within 2.45, 2.2 and 2.25, and H to O within 1.3. Against PySCF's r²SCAN with all electrons in 11 small molecules, the gradients at In, Ga and Zn were on average 10 to 12% too small with the usual potentials, and 2 to 4% with semicore ones, which free the next s and p shells. With either they were about 4% too small at O, and 3% too large at H. In four cells of amorphous InGaZnO₄, semicore potentials raised In's by 10%, Ga's by 9% and Zn's by 4%. No value here is corrected for that. In five defects' cells with the usual potentials, a cutoff of 600 eV or four k-points moved an element's in r²SCAN by under 1% on average. No larger cell was tried, and no second code has repeated a film. Against seven measured couplings of Zn, Ga and O in crystalline oxides and hydroxides, r²SCAN's median miss was 20%, which misses our bar of 15%, LAK's 20% and HSE06's 18%. r²SCAN's were 20 to 26% too small at three Ga, 43% at the one Zn, and up to 17% too large at three O. With semicore potentials, which we tried afterwards, its median miss was 18%. We found none at In or H, or in a film."], "members": [{"member": "cell 1, site 120, Ga 44 (3 O and 1 H)", "note": "Its form leaves a lasting rearrangement of the film.", "LAK": 27.1, "HSE06": 28.0}, {"member": "cell 1, site 121, Ga 46 (3 O and 1 H)", "r²SCAN": 22.0, "LAK": 22.0, "HSE06": 22.6}, {"r²SCAN": 12.3, "LAK": 12.3, "HSE06": 13.1}, {"member": "cell 5, site 96, Ga 39 (4 O and 1 H)", "r²SCAN": 23.1, "LAK": 23.3, "HSE06": 24.1}, {"member": "cell 6, site 136, Ga 44 (3 O and 1 H)", "r²SCAN": 11.3, "LAK": 11.3, "HSE06": 12.0}, {"member": "cell 6, site 152, Ga 45 (3 O and 1 H)", "r²SCAN": 22.8, "LAK": 22.9, "HSE06": 23.4}, {"member": "cell 6, site 86, Ga 47 (3 O and 1 H)", "r²SCAN": 26.6, "LAK": 26.5, "HSE06": 27.5}]}, {"quantity": "the size of ²H's C_Q at an H on metal at charge −1 (with two electrons trapped on metals), in MHz", "methods_and_checks": ["Plane-wave PAW DFT in VASP 6.6.1, with the potentials In_d, Ga_d_GW, Zn, O and H, at 450 eV, in a periodic amorphous cell of about 72 metal atoms, made self-consistent at the one k-point (¼, ¼, ¼). Each run begins with a rough one in PBEsol, which in a charged cell gives a BRMIX warning, as it starts from neutral atoms. Every run is a single point at a structure that r²SCAN relaxed in our DFT code, in a cell that a learned potential had quenched. A defect's structure is a minimum from a search about one site. It needn't be the lowest there, nor its charge the stable one. The cell has one defect for about 100 O, and a uniform background cancels any charge. Its O are matched to the perfect film's by the least movement, which also names any vacant site, and a distance from the defect is from the nearest of that site and its H. r²SCAN and LAK are meta-GGAs, and HSE06 is a screened hybrid. A quadrupole coupling, as NMR sees it, is C_Q = eQV_zz/h, where V_zz is the largest principal value in size of the electric field gradient at the nucleus, with the atoms at rest and no spin. η is that tensor's asymmetry, from 0 to 1, and near 1 the sign of C_Q means little. Q is 2.85783 for ²H, −25.58 for ¹⁷O, 772 for ¹¹⁵In, 107 for ⁷¹Ga and 122 for ⁶⁷Zn, in mb (Pyykkö, Mol. Phys. 116, 1328, 2018), the last good to 8%. The cores are frozen, so their polarisation is left out. The atoms described are any H, any hydroxyl's O, the nearest metal to any H on metal and, where electrons are trapped, the nearby metal or pair of metals whose spheres gain most s electrons in r²SCAN. Beside an H, those must also match the metals that hold the electrons in our DFT code. If that leaves no O or no metal, the most changed one is added, which is that within 4 Å whose 1s level the defect moves most, up or down. In, Ga and Zn count as bonded to O within 2.65, 2.35 and 2.5 Å, and to H within 2.45, 2.2 and 2.25, and H to O within 1.3. Against PySCF's r²SCAN with all electrons in 11 small molecules, the gradients at In, Ga and Zn were on average 10 to 12% too small with the usual potentials, and 2 to 4% with semicore ones, which free the next s and p shells. With either they were about 4% too small at O, and 3% too large at H. In four cells of amorphous InGaZnO₄, semicore potentials raised In's by 10%, Ga's by 9% and Zn's by 4%. No value here is corrected for that. In five defects' cells with the usual potentials, a cutoff of 600 eV or four k-points moved an element's in r²SCAN by under 1% on average. No larger cell was tried, and no second code has repeated a film. Against seven measured couplings of Zn, Ga and O in crystalline oxides and hydroxides, r²SCAN's median miss was 20%, which misses our bar of 15%, LAK's 20% and HSE06's 18%. r²SCAN's were 20 to 26% too small at three Ga, 43% at the one Zn, and up to 17% too large at three O. With semicore potentials, which we tried afterwards, its median miss was 18%. We found none at In or H, or in a film."], "members": [{"note": "Its form is of a sort that in HSE06 is almost never as stable as charge +1, except in Ga-rich films with no In.", "r²SCAN": 0.073, "LAK": 0.076, "HSE06": 0.073}, {"note": "Its form lies over another that a wider search found at its site. Its form is of a sort that in HSE06 is almost never as stable as charge +1, except in Ga-rich films with no In.", "r²SCAN": 0.087, "LAK": 0.09, "HSE06": 0.087}, {"note": "Its form is shallow in r²SCAN, and may ionise in a larger cell. Its form leaves a lasting rearrangement of the film. Its form lies over another that a wider search found at its site. Its form is of a sort that in HSE06 is almost never as stable as charge +1, except in Ga-rich films with no In.", "r²SCAN": 0.067, "LAK": 0.07, "HSE06": 0.069}, {"note": "Its form is shallow in r²SCAN, and may ionise in a larger cell. Its form is of a sort that in HSE06 is almost never as stable as charge +1, except in Ga-rich films with no In.", "r²SCAN": 0.077}, {"note": "Its form is shallow in r²SCAN, and may ionise in a larger cell. Its form lies over another that a wider search found at its site. Its form is of a sort that in HSE06 is almost never as stable as charge +1, except in Ga-rich films with no In.", "r²SCAN": 0.088, "LAK": 0.091, "HSE06": 0.091}, {"note": "Its form is of a sort that in HSE06 is almost never as stable as charge +1, except in Ga-rich films with no In.", "r²SCAN": 0.058, "LAK": 0.061, "HSE06": 0.059}, {"note": "Its form is shallow in r²SCAN, and may ionise in a larger cell. Its form is of a sort that in HSE06 is almost never as stable as charge +1, except in Ga-rich films with no In.", "r²SCAN": 0.056, "LAK": 0.058, "HSE06": 0.057}, {"note": "Its form is shallow in r²SCAN, and may ionise in a larger cell. Its form lies over another that a wider search found at its site. Its form is of a sort that in HSE06 is almost never as stable as charge +1, except in Ga-rich films with no In.", "r²SCAN": 0.049, "LAK": 0.05, "HSE06": 0.05}, {"note": "Its form is of a sort that in HSE06 is almost never as stable as charge +1, except in Ga-rich films with no In.", "r²SCAN": 0.064, "LAK": 0.066, "HSE06": 0.066}, {"note": "Its form is shallow in r²SCAN, and may ionise in a larger cell. Its form lies over another that a wider search found at its site. Its form is of a sort that in HSE06 is almost never as stable as charge +1, except in Ga-rich films with no In.", "r²SCAN": 0.036, "LAK": 0.037, "HSE06": 0.038}, {"note": "Its form lies over another that a wider search found at its site. Its form is of a sort that in HSE06 is almost never as stable as charge +1, except in Ga-rich films with no In.", "r²SCAN": 0.066, "LAK": 0.069, "HSE06": 0.067}, {"note": "Its form is shallow in r²SCAN, and may ionise in a larger cell. Its form lies over another that a wider search found at its site. Its form is of a sort that in HSE06 is almost never as stable as charge +1, except in Ga-rich films with no In.", "r²SCAN": 0.051, "LAK": 0.053, "HSE06": 0.053}, {"note": "Its form lies over another that a wider search found at its site. Its form is of a sort that in HSE06 is almost never as stable as charge +1, except in Ga-rich films with no In.", "r²SCAN": 0.039, "LAK": 0.041, "HSE06": 0.041}, {"note": "Its form is shallow in r²SCAN, and may ionise in a larger cell. Its form lies over another that a wider search found at its site. Its form is of a sort that in HSE06 is almost never as stable as charge +1, except in Ga-rich films with no In.", "r²SCAN": 0.026, "LAK": 0.027, "HSE06": 0.027}, {"note": "Its form is shallow in r²SCAN, and may ionise in a larger cell. Its form lies over another that a wider search found at its site. Its form is of a sort that in HSE06 is almost never as stable as charge +1, except in Ga-rich films with no In.", "r²SCAN": 0.064, "LAK": 0.066, "HSE06": 0.066}, {"note": "Its form is shallow in r²SCAN, and may ionise in a larger cell. Its form is of a sort that in HSE06 is almost never as stable as charge +1, except in Ga-rich films with no In.", "r²SCAN": 0.066, "LAK": 0.068, "HSE06": 0.067}, {"note": "Its form lies over another that a wider search found at its site. Its form is of a sort that in HSE06 is almost never as stable as charge +1, except in Ga-rich films with no In.", "r²SCAN": 0.046, "LAK": 0.047, "HSE06": 0.048}, {"note": "Its form is shallow in r²SCAN, and may ionise in a larger cell. Its form is of a sort that in HSE06 is almost never as stable as charge +1, except in Ga-rich films with no In.", "r²SCAN": 0.051, "LAK": 0.053, "HSE06": 0.052}, {"note": "Its form is shallow in r²SCAN, and may ionise in a larger cell. Its form leaves a lasting rearrangement of the film. Its form lies over another that a wider search found at its site. Its form is of a sort that in HSE06 is almost never as stable as charge +1, except in Ga-rich films with no In.", "r²SCAN": 0.069, "LAK": 0.071, "HSE06": 0.071}, {"note": "Its form is shallow in r²SCAN, and may ionise in a larger cell. Its form is of a sort that in HSE06 is almost never as stable as charge +1, except in Ga-rich films with no In.", "r²SCAN": 0.053, "LAK": 0.054, "HSE06": 0.055}, {"note": "Its form is shallow in r²SCAN, and may ionise in a larger cell. Its form lies over another that a wider search found at its site. Its form is of a sort that in HSE06 is almost never as stable as charge +1, except in Ga-rich films with no In.", "r²SCAN": 0.066, "LAK": 0.069, "HSE06": 0.067}, {"note": "Its form is shallow in r²SCAN, and may ionise in a larger cell. Its form lies over another that a wider search found at its site. Its form is of a sort that in HSE06 is almost never as stable as charge +1, except in Ga-rich films with no In.", "r²SCAN": 0.03, "LAK": 0.031, "HSE06": 0.032}, {"note": "Its form is shallow in r²SCAN, and may ionise in a larger cell. Its form is of a sort that in HSE06 is almost never as stable as charge +1, except in Ga-rich films with no In.", "r²SCAN": 0.077, "HSE06": 0.078}]}, {"quantity": "the size of ²H's C_Q at an H on metal at charge +1, in MHz", "methods_and_checks": ["Plane-wave PAW DFT in VASP 6.6.1, with the potentials In_d, Ga_d_GW, Zn, O and H, at 450 eV, in a periodic amorphous cell of about 72 metal atoms, made self-consistent at the one k-point (¼, ¼, ¼). Each run begins with a rough one in PBEsol, which in a charged cell gives a BRMIX warning, as it starts from neutral atoms. Every run is a single point at a structure that r²SCAN relaxed in our DFT code, in a cell that a learned potential had quenched. A defect's structure is a minimum from a search about one site. It needn't be the lowest there, nor its charge the stable one. The cell has one defect for about 100 O, and a uniform background cancels any charge. Its O are matched to the perfect film's by the least movement, which also names any vacant site, and a distance from the defect is from the nearest of that site and its H. r²SCAN and LAK are meta-GGAs, and HSE06 is a screened hybrid. A quadrupole coupling, as NMR sees it, is C_Q = eQV_zz/h, where V_zz is the largest principal value in size of the electric field gradient at the nucleus, with the atoms at rest and no spin. η is that tensor's asymmetry, from 0 to 1, and near 1 the sign of C_Q means little. Q is 2.85783 for ²H, −25.58 for ¹⁷O, 772 for ¹¹⁵In, 107 for ⁷¹Ga and 122 for ⁶⁷Zn, in mb (Pyykkö, Mol. Phys. 116, 1328, 2018), the last good to 8%. The cores are frozen, so their polarisation is left out. The atoms described are any H, any hydroxyl's O, the nearest metal to any H on metal and, where electrons are trapped, the nearby metal or pair of metals whose spheres gain most s electrons in r²SCAN. Beside an H, those must also match the metals that hold the electrons in our DFT code. If that leaves no O or no metal, the most changed one is added, which is that within 4 Å whose 1s level the defect moves most, up or down. In, Ga and Zn count as bonded to O within 2.65, 2.35 and 2.5 Å, and to H within 2.45, 2.2 and 2.25, and H to O within 1.3. Against PySCF's r²SCAN with all electrons in 11 small molecules, the gradients at In, Ga and Zn were on average 10 to 12% too small with the usual potentials, and 2 to 4% with semicore ones, which free the next s and p shells. With either they were about 4% too small at O, and 3% too large at H. In four cells of amorphous InGaZnO₄, semicore potentials raised In's by 10%, Ga's by 9% and Zn's by 4%. No value here is corrected for that. In five defects' cells with the usual potentials, a cutoff of 600 eV or four k-points moved an element's in r²SCAN by under 1% on average. No larger cell was tried, and no second code has repeated a film. Against seven measured couplings of Zn, Ga and O in crystalline oxides and hydroxides, r²SCAN's median miss was 20%, which misses our bar of 15%, LAK's 20% and HSE06's 18%. r²SCAN's were 20 to 26% too small at three Ga, 43% at the one Zn, and up to 17% too large at three O. With semicore potentials, which we tried afterwards, its median miss was 18%. We found none at In or H, or in a film."], "members": [{"note": "Its form leaves a lasting rearrangement of the film.", "r²SCAN": 0.072, "LAK": 0.075, "HSE06": 0.073}, {"r²SCAN": 0.061, "LAK": 0.063, "HSE06": 0.062}, {"r²SCAN": 0.076}, {"note": "Its form leaves a lasting rearrangement of the film.", "r²SCAN": 0.039, "LAK": 0.04, "HSE06": 0.041}, {"r²SCAN": 0.05, "LAK": 0.052, "HSE06": 0.051}, {"r²SCAN": 0.035, "LAK": 0.036, "HSE06": 0.036}, {"r²SCAN": 0.034, "LAK": 0.035, "HSE06": 0.036}, {"r²SCAN": 0.025, "LAK": 0.026, "HSE06": 0.026}, {"r²SCAN": 0.068, "LAK": 0.071, "HSE06": 0.07}, {"r²SCAN": 0.075, "LAK": 0.077, "HSE06": 0.077}, {"r²SCAN": 0.036, "LAK": 0.038, "HSE06": 0.037}, {"r²SCAN": 0.053, "LAK": 0.055, "HSE06": 0.054}, {"r²SCAN": 0.055, "LAK": 0.057, "HSE06": 0.057}, {"r²SCAN": 0.078}, {"r²SCAN": 0.073, "LAK": 0.076, "HSE06": 0.073}, {"r²SCAN": 0.075, "LAK": 0.078, "HSE06": 0.075}]}, {"quantity": "the size of ¹¹⁵In's C_Q at a metal with a share of the trapped electrons at charge −1 (with two electrons trapped on metals), in MHz", "methods_and_checks": ["Plane-wave PAW DFT in VASP 6.6.1, with the potentials In_d, Ga_d_GW, Zn, O and H, at 450 eV, in a periodic amorphous cell of about 72 metal atoms, made self-consistent at the one k-point (¼, ¼, ¼). Each run begins with a rough one in PBEsol, which in a charged cell gives a BRMIX warning, as it starts from neutral atoms. Every run is a single point at a structure that r²SCAN relaxed in our DFT code, in a cell that a learned potential had quenched. A defect's structure is a minimum from a search about one site. It needn't be the lowest there, nor its charge the stable one. The cell has one defect for about 100 O, and a uniform background cancels any charge. Its O are matched to the perfect film's by the least movement, which also names any vacant site, and a distance from the defect is from the nearest of that site and its H. r²SCAN and LAK are meta-GGAs, and HSE06 is a screened hybrid. A quadrupole coupling, as NMR sees it, is C_Q = eQV_zz/h, where V_zz is the largest principal value in size of the electric field gradient at the nucleus, with the atoms at rest and no spin. η is that tensor's asymmetry, from 0 to 1, and near 1 the sign of C_Q means little. Q is 2.85783 for ²H, −25.58 for ¹⁷O, 772 for ¹¹⁵In, 107 for ⁷¹Ga and 122 for ⁶⁷Zn, in mb (Pyykkö, Mol. Phys. 116, 1328, 2018), the last good to 8%. The cores are frozen, so their polarisation is left out. The atoms described are any H, any hydroxyl's O, the nearest metal to any H on metal and, where electrons are trapped, the nearby metal or pair of metals whose spheres gain most s electrons in r²SCAN. Beside an H, those must also match the metals that hold the electrons in our DFT code. If that leaves no O or no metal, the most changed one is added, which is that within 4 Å whose 1s level the defect moves most, up or down. In, Ga and Zn count as bonded to O within 2.65, 2.35 and 2.5 Å, and to H within 2.45, 2.2 and 2.25, and H to O within 1.3. Against PySCF's r²SCAN with all electrons in 11 small molecules, the gradients at In, Ga and Zn were on average 10 to 12% too small with the usual potentials, and 2 to 4% with semicore ones, which free the next s and p shells. With either they were about 4% too small at O, and 3% too large at H. In four cells of amorphous InGaZnO₄, semicore potentials raised In's by 10%, Ga's by 9% and Zn's by 4%. No value here is corrected for that. In five defects' cells with the usual potentials, a cutoff of 600 eV or four k-points moved an element's in r²SCAN by under 1% on average. No larger cell was tried, and no second code has repeated a film. Against seven measured couplings of Zn, Ga and O in crystalline oxides and hydroxides, r²SCAN's median miss was 20%, which misses our bar of 15%, LAK's 20% and HSE06's 18%. r²SCAN's were 20 to 26% too small at three Ga, 43% at the one Zn, and up to 17% too large at three O. With semicore potentials, which we tried afterwards, its median miss was 18%. We found none at In or H, or in a film."], "members": [{"member": "cell 1, site 120, In 26 (3 O)", "note": "Its form is of a sort that in HSE06 is almost never as stable as charge +1, except in Ga-rich films with no In.", "r²SCAN": 454.0, "LAK": 465.0, "HSE06": 478.0}, {"member": "cell 1, site 121, In 15 (4 O)", "note": "Its form lies over another that a wider search found at its site. Its form is of a sort that in HSE06 is almost never as stable as charge +1, except in Ga-rich films with no In.", "r²SCAN": 243.0, "LAK": 247.0, "HSE06": 257.0}, {"note": "Its form is shallow in r²SCAN, and may ionise in a larger cell. Its form is of a sort that in HSE06 is almost never as stable as charge +1, except in Ga-rich films with no In.", "r²SCAN": 202.0, "LAK": 210.0, "HSE06": 215.0}, {"note": "Its form is shallow in r²SCAN, and may ionise in a larger cell. Its form is of a sort that in HSE06 is almost never as stable as charge +1, except in Ga-rich films with no In.", "r²SCAN": 226.0, "LAK": 234.0, "HSE06": 239.0}, {"member": "cell 2, site 107, In 17 (4 O)", "note": "Its form is shallow in r²SCAN, and may ionise in a larger cell. Its form lies over another that a wider search found at its site. Its form is of a sort that in HSE06 is almost never as stable as charge +1, except in Ga-rich films with no In.", "r²SCAN": 187.0, "LAK": 188.0, "HSE06": 195.0}, {"member": "cell 2, site 113, In 14 (3 O and 1 H)", "note": "Its form is shallow in r²SCAN, and may ionise in a larger cell. Its form is of a sort that in HSE06 is almost never as stable as charge +1, except in Ga-rich films with no In.", "r²SCAN": 313.0, "LAK": 320.0, "HSE06": 338.0}, {"member": "cell 2, site 113, In 15 (4 O)", "note": "Its form is shallow in r²SCAN, and may ionise in a larger cell. Its form is of a sort that in HSE06 is almost never as stable as charge +1, except in Ga-rich films with no In.", "r²SCAN": 212.0, "LAK": 225.0, "HSE06": 229.0}, {"member": "cell 2, site 73, In 5 (4 O)", "note": "Its form is shallow in r²SCAN, and may ionise in a larger cell. Its form lies over another that a wider search found at its site. Its form is of a sort that in HSE06 is almost never as stable as charge +1, except in Ga-rich films with no In.", "r²SCAN": 288.0, "LAK": 292.0, "HSE06": 313.0}, {"member": "cell 2, site 73, from a later search, In 21 (5 O)", "note": "Its form is of a sort that in HSE06 is almost never as stable as charge +1, except in Ga-rich films with no In.", "r²SCAN": 253.0, "LAK": 260.0, "HSE06": 268.0}, {"member": "cell 2, site 73, from a later search, In 6 (3 O)", "note": "Its form is of a sort that in HSE06 is almost never as stable as charge +1, except in Ga-rich films with no In.", "r²SCAN": 216.0, "LAK": 236.0, "HSE06": 233.0}, {"member": "cell 3, site 123, In 5 (3 O)", "note": "Its form is shallow in r²SCAN, and may ionise in a larger cell. Its form lies over another that a wider search found at its site. Its form is of a sort that in HSE06 is almost never as stable as charge +1, except in Ga-rich films with no In.", "r²SCAN": 303.0, "LAK": 306.0, "HSE06": 320.0}, {"note": "Its form lies over another that a wider search found at its site. Its form is of a sort that in HSE06 is almost never as stable as charge +1, except in Ga-rich films with no In.", "r²SCAN": 213.0, "LAK": 210.0, "HSE06": 227.0}, {"note": "Its form lies over another that a wider search found at its site. Its form is of a sort that in HSE06 is almost never as stable as charge +1, except in Ga-rich films with no In.", "r²SCAN": 117.0, "LAK": 138.0, "HSE06": 131.0}, {"member": "cell 3, site 76, In 16 (3 O)", "note": "Its form lies over another that a wider search found at its site. Its form is of a sort that in HSE06 is almost never as stable as charge +1, except in Ga-rich films with no In.", "r²SCAN": 188.0, "LAK": 203.0, "HSE06": 201.0}, {"member": "cell 3, site 76, In 27 (3 O)", "note": "Its form lies over another that a wider search found at its site. Its form is of a sort that in HSE06 is almost never as stable as charge +1, except in Ga-rich films with no In.", "r²SCAN": 243.0, "LAK": 260.0, "HSE06": 256.0}, {"member": "cell 4, site 127, In 21 (3 O)", "note": "Its form is shallow in r²SCAN, and may ionise in a larger cell. Its form lies over another that a wider search found at its site. Its form is of a sort that in HSE06 is almost never as stable as charge +1, except in Ga-rich films with no In.", "r²SCAN": 244.0, "LAK": 256.0, "HSE06": 266.0}, {"member": "cell 4, site 132, In 0 (3 O)", "note": "Its form is shallow in r²SCAN, and may ionise in a larger cell. Its form lies over another that a wider search found at its site. Its form is of a sort that in HSE06 is almost never as stable as charge +1, except in Ga-rich films with no In.", "r²SCAN": 220.0, "LAK": 237.0, "HSE06": 237.0}, {"member": "cell 4, site 132, from a later search, In 24 (5 O)", "note": "Its form is shallow in r²SCAN, and may ionise in a larger cell. Its form is of a sort that in HSE06 is almost never as stable as charge +1, except in Ga-rich films with no In.", "r²SCAN": 182.0, "LAK": 168.0, "HSE06": 180.0}, {"member": "cell 4, site 132, from a later search, In 6 (4 O)", "note": "Its form is shallow in r²SCAN, and may ionise in a larger cell. Its form is of a sort that in HSE06 is almost never as stable as charge +1, except in Ga-rich films with no In.", "r²SCAN": 278.0, "LAK": 284.0, "HSE06": 295.0}, {"member": "cell 5, site 151, In 24 (4 O)", "note": "Its form lies over another that a wider search found at its site. Its form is of a sort that in HSE06 is almost never as stable as charge +1, except in Ga-rich films with no In.", "r²SCAN": 201.0, "LAK": 215.0, "HSE06": 212.0}, {"member": "cell 5, site 151, In 30 (3 O and 1 H)", "note": "Its form lies over another that a wider search found at its site. Its form is of a sort that in HSE06 is almost never as stable as charge +1, except in Ga-rich films with no In.", "r²SCAN": 361.0, "LAK": 375.0, "HSE06": 381.0}, {"member": "cell 5, site 72, In 1 (3 O and 1 H)", "note": "Its form is shallow in r²SCAN, and may ionise in a larger cell. Its form is of a sort that in HSE06 is almost never as stable as charge +1, except in Ga-rich films with no In.", "r²SCAN": 181.0, "LAK": 190.0, "HSE06": 196.0}, {"member": "cell 5, site 72, In 12 (5 O)", "note": "Its form is shallow in r²SCAN, and may ionise in a larger cell. Its form is of a sort that in HSE06 is almost never as stable as charge +1, except in Ga-rich films with no In.", "r²SCAN": 179.0, "LAK": 189.0, "HSE06": 193.0}, {"member": "cell 5, site 96, In 16 (3 O)", "note": "Its form is shallow in r²SCAN, and may ionise in a larger cell. Its form leaves a lasting rearrangement of the film. Its form lies over another that a wider search found at its site. Its form is of a sort that in HSE06 is almost never as stable as charge +1, except in Ga-rich films with no In.", "r²SCAN": 278.0, "LAK": 294.0, "HSE06": 307.0}, {"member": "cell 6, site 136, In 0 (4 O)", "note": "Its form is shallow in r²SCAN, and may ionise in a larger cell. Its form is of a sort that in HSE06 is almost never as stable as charge +1, except in Ga-rich films with no In.", "r²SCAN": 389.0, "LAK": 401.0, "HSE06": 416.0}, {"member": "cell 6, site 152, In 10 (3 O)", "note": "Its form is shallow in r²SCAN, and may ionise in a larger cell. Its form lies over another that a wider search found at its site. Its form is of a sort that in HSE06 is almost never as stable as charge +1, except in Ga-rich films with no In.", "r²SCAN": 297.0, "LAK": 301.0, "HSE06": 312.0}, {"member": "cell 6, site 86, In 24 (4 O)", "note": "Its form is shallow in r²SCAN, and may ionise in a larger cell. Its form is of a sort that in HSE06 is almost never as stable as charge +1, except in Ga-rich films with no In.", "r²SCAN": 203.0, "LAK": 217.0, "HSE06": 226.0}], "agreement": {"margin": 2.0, "all methods": {"on_each_member's_sign": {"disagree": 0}, "on_each_pair's_order": {"agree": 327, "disagree": 6, "too_close_to_tell": 18}}, "LAK against r²SCAN": {"on_each_member's_sign": {"disagree": 0}, "on_each_pair's_order": {"agree": 329, "disagree": 4, "too_close_to_tell": 18}, "mean_difference": 9.26, "mean_absolute_difference_as_percent_of_the_mean_size": 4.3, "mean_absolute_difference_in_changes_between_members_as_percent_of_their_mean_size": 10.4}, "HSE06 against r²SCAN": {"on_each_member's_sign": {"disagree": 0}, "on_each_pair's_order": {"agree": 333, "disagree": 1}, "mean_absolute_difference_as_percent_of_the_mean_size": 6.8, "mean_absolute_difference_in_changes_between_members_as_percent_of_their_mean_size": 8.8}}}, {"quantity": "the size of ¹⁷O's C_Q at the most changed O within 4 Å at charge −1 (with two electrons trapped on metals), in MHz", "methods_and_checks": ["Plane-wave PAW DFT in VASP 6.6.1, with the potentials In_d, Ga_d_GW, Zn, O and H, at 450 eV, in a periodic amorphous cell of about 72 metal atoms, made self-consistent at the one k-point (¼, ¼, ¼). Each run begins with a rough one in PBEsol, which in a charged cell gives a BRMIX warning, as it starts from neutral atoms. Every run is a single point at a structure that r²SCAN relaxed in our DFT code, in a cell that a learned potential had quenched. A defect's structure is a minimum from a search about one site. It needn't be the lowest there, nor its charge the stable one. The cell has one defect for about 100 O, and a uniform background cancels any charge. Its O are matched to the perfect film's by the least movement, which also names any vacant site, and a distance from the defect is from the nearest of that site and its H. r²SCAN and LAK are meta-GGAs, and HSE06 is a screened hybrid. A quadrupole coupling, as NMR sees it, is C_Q = eQV_zz/h, where V_zz is the largest principal value in size of the electric field gradient at the nucleus, with the atoms at rest and no spin. η is that tensor's asymmetry, from 0 to 1, and near 1 the sign of C_Q means little. Q is 2.85783 for ²H, −25.58 for ¹⁷O, 772 for ¹¹⁵In, 107 for ⁷¹Ga and 122 for ⁶⁷Zn, in mb (Pyykkö, Mol. Phys. 116, 1328, 2018), the last good to 8%. The cores are frozen, so their polarisation is left out. The atoms described are any H, any hydroxyl's O, the nearest metal to any H on metal and, where electrons are trapped, the nearby metal or pair of metals whose spheres gain most s electrons in r²SCAN. Beside an H, those must also match the metals that hold the electrons in our DFT code. If that leaves no O or no metal, the most changed one is added, which is that within 4 Å whose 1s level the defect moves most, up or down. In, Ga and Zn count as bonded to O within 2.65, 2.35 and 2.5 Å, and to H within 2.45, 2.2 and 2.25, and H to O within 1.3. Against PySCF's r²SCAN with all electrons in 11 small molecules, the gradients at In, Ga and Zn were on average 10 to 12% too small with the usual potentials, and 2 to 4% with semicore ones, which free the next s and p shells. With either they were about 4% too small at O, and 3% too large at H. In four cells of amorphous InGaZnO₄, semicore potentials raised In's by 10%, Ga's by 9% and Zn's by 4%. No value here is corrected for that. In five defects' cells with the usual potentials, a cutoff of 600 eV or four k-points moved an element's in r²SCAN by under 1% on average. No larger cell was tried, and no second code has repeated a film. Against seven measured couplings of Zn, Ga and O in crystalline oxides and hydroxides, r²SCAN's median miss was 20%, which misses our bar of 15%, LAK's 20% and HSE06's 18%. r²SCAN's were 20 to 26% too small at three Ga, 43% at the one Zn, and up to 17% too large at three O. With semicore potentials, which we tried afterwards, its median miss was 18%. We found none at In or H, or in a film."], "members": [{"member": "cell 1, site 120, O 163 (GaZn2)", "note": "Its form is of a sort that in HSE06 is almost never as stable as charge +1, except in Ga-rich films with no In.", "r²SCAN": 5.37, "LAK": 5.09, "HSE06": 5.5}, {"member": "cell 1, site 121, O 165 (In3Ga)", "note": "Its form lies over another that a wider search found at its site. Its form is of a sort that in HSE06 is almost never as stable as charge +1, except in Ga-rich films with no In.", "r²SCAN": 3.4, "LAK": 3.2, "HSE06": 3.65}, {"note": "Its form is shallow in r²SCAN, and may ionise in a larger cell. Its form leaves a lasting rearrangement of the film. Its form lies over another that a wider search found at its site. Its form is of a sort that in HSE06 is almost never as stable as charge +1, except in Ga-rich films with no In.", "r²SCAN": 5.49, "LAK": 5.14, "HSE06": 5.69}, {"note": "Its form is shallow in r²SCAN, and may ionise in a larger cell. Its form is of a sort that in HSE06 is almost never as stable as charge +1, except in Ga-rich films with no In.", "r²SCAN": 4.91, "LAK": 4.59, "HSE06": 5.05}, {"member": "cell 2, site 107, O 101 (InGaZn)", "note": "Its form is shallow in r²SCAN, and may ionise in a larger cell. Its form lies over another that a wider search found at its site. Its form is of a sort that in HSE06 is almost never as stable as charge +1, except in Ga-rich films with no In.", "r²SCAN": 4.97, "LAK": 4.62, "HSE06": 5.15}, {"member": "cell 2, site 107, from a later search, O 163 (In2Ga)", "note": "Its form is of a sort that in HSE06 is almost never as stable as charge +1, except in Ga-rich films with no In.", "r²SCAN": 5.59, "LAK": 5.29, "HSE06": 5.74}, {"member": "cell 2, site 113, O 112 (In2Ga)", "note": "Its form is shallow in r²SCAN, and may ionise in a larger cell. Its form is of a sort that in HSE06 is almost never as stable as charge +1, except in Ga-rich films with no In.", "r²SCAN": 5.6, "LAK": 5.3, "HSE06": 5.8}, {"member": "cell 2, site 73, O 83 (In2Zn)", "note": "Its form is shallow in r²SCAN, and may ionise in a larger cell. Its form lies over another that a wider search found at its site. Its form is of a sort that in HSE06 is almost never as stable as charge +1, except in Ga-rich films with no In.", "r²SCAN": 4.36, "LAK": 4.08, "HSE06": 4.42}, {"member": "cell 2, site 73, from a later search, O 165 (InGaZn)", "note": "Its form is of a sort that in HSE06 is almost never as stable as charge +1, except in Ga-rich films with no In.", "r²SCAN": 5.19, "LAK": 4.82, "HSE06": 5.43}, {"member": "cell 3, site 123, O 101 (In2Zn2)", "note": "Its form is shallow in r²SCAN, and may ionise in a larger cell. Its form lies over another that a wider search found at its site. Its form is of a sort that in HSE06 is almost never as stable as charge +1, except in Ga-rich films with no In.", "r²SCAN": 1.89, "LAK": 1.78}, {"note": "Its form lies over another that a wider search found at its site. Its form is of a sort that in HSE06 is almost never as stable as charge +1, except in Ga-rich films with no In.", "r²SCAN": 1.79, "LAK": 1.69, "HSE06": 1.85}, {"note": "Its form is shallow in r²SCAN, and may ionise in a larger cell. Its form lies over another that a wider search found at its site. Its form is of a sort that in HSE06 is almost never as stable as charge +1, except in Ga-rich films with no In.", "r²SCAN": 1.95, "LAK": 1.81, "HSE06": 2.01}, {"member": "cell 3, site 76, O 101 (In2GaZn)", "note": "Its form lies over another that a wider search found at its site. Its form is of a sort that in HSE06 is almost never as stable as charge +1, except in Ga-rich films with no In.", "r²SCAN": 2.4, "LAK": 2.25, "HSE06": 2.54}, {"member": "cell 4, site 127, O 154 (InGaZn)", "note": "Its form is shallow in r²SCAN, and may ionise in a larger cell. Its form lies over another that a wider search found at its site. Its form is of a sort that in HSE06 is almost never as stable as charge +1, except in Ga-rich films with no In.", "r²SCAN": 4.33, "LAK": 4.04, "HSE06": 4.42}, {"member": "cell 4, site 132, O 121 (In3)", "note": "Its form is shallow in r²SCAN, and may ionise in a larger cell. Its form lies over another that a wider search found at its site. Its form is of a sort that in HSE06 is almost never as stable as charge +1, except in Ga-rich films with no In.", "r²SCAN": 3.07, "LAK": 2.77, "HSE06": 3.23}, {"member": "cell 4, site 132, from a later search, O 92 (In3)", "note": "Its form is shallow in r²SCAN, and may ionise in a larger cell. Its form is of a sort that in HSE06 is almost never as stable as charge +1, except in Ga-rich films with no In.", "r²SCAN": 3.7, "LAK": 3.37, "HSE06": 3.94}, {"member": "cell 5, site 151, O 118 (In2GaZn)", "note": "Its form lies over another that a wider search found at its site. Its form is of a sort that in HSE06 is almost never as stable as charge +1, except in Ga-rich films with no In.", "r²SCAN": 3.27, "LAK": 3.08, "HSE06": 3.43}, {"member": "cell 5, site 72, O 124 (In3)", "note": "Its form is shallow in r²SCAN, and may ionise in a larger cell. Its form is of a sort that in HSE06 is almost never as stable as charge +1, except in Ga-rich films with no In.", "r²SCAN": 4.41, "LAK": 4.13, "HSE06": 4.66}, {"note": "Its form is shallow in r²SCAN, and may ionise in a larger cell. Its form leaves a lasting rearrangement of the film. Its form lies over another that a wider search found at its site. Its form is of a sort that in HSE06 is almost never as stable as charge +1, except in Ga-rich films with no In.", "r²SCAN": 4.28, "LAK": 3.86, "HSE06": 4.5}, {"member": "cell 6, site 136, O 91 (InGaZn2)", "note": "Its form is shallow in r²SCAN, and may ionise in a larger cell. Its form is of a sort that in HSE06 is almost never as stable as charge +1, except in Ga-rich films with no In.", "LAK": 1.77, "HSE06": 2.07}, {"member": "cell 6, site 152, O 153 (InGa2Zn)", "note": "Its form is shallow in r²SCAN, and may ionise in a larger cell. Its form lies over another that a wider search found at its site. Its form is of a sort that in HSE06 is almost never as stable as charge +1, except in Ga-rich films with no In.", "r²SCAN": 4.33, "LAK": 4.03, "HSE06": 4.53}, {"member": "cell 6, site 152, from a later search, O 98 (In3)", "note": "Its form is shallow in r²SCAN, and may ionise in a larger cell. Its form lies over another that a wider search found at its site. Its form is of a sort that in HSE06 is almost never as stable as charge +1, except in Ga-rich films with no In.", "r²SCAN": 3.83, "LAK": 3.46, "HSE06": 4.13}, {"member": "cell 6, site 86, O 141 (GaZn2)", "note": "Its form is shallow in r²SCAN, and may ionise in a larger cell. Its form is of a sort that in HSE06 is almost never as stable as charge +1, except in Ga-rich films with no In.", "r²SCAN": 4.08, "LAK": 3.77, "HSE06": 4.28}]}, {"quantity": "the size of ¹⁷O's C_Q at the most changed O within 4 Å at charge +1, in MHz", "methods_and_checks": ["Plane-wave PAW DFT in VASP 6.6.1, with the potentials In_d, Ga_d_GW, Zn, O and H, at 450 eV, in a periodic amorphous cell of about 72 metal atoms, made self-consistent at the one k-point (¼, ¼, ¼). Each run begins with a rough one in PBEsol, which in a charged cell gives a BRMIX warning, as it starts from neutral atoms. Every run is a single point at a structure that r²SCAN relaxed in our DFT code, in a cell that a learned potential had quenched. A defect's structure is a minimum from a search about one site. It needn't be the lowest there, nor its charge the stable one. The cell has one defect for about 100 O, and a uniform background cancels any charge. Its O are matched to the perfect film's by the least movement, which also names any vacant site, and a distance from the defect is from the nearest of that site and its H. r²SCAN and LAK are meta-GGAs, and HSE06 is a screened hybrid. A quadrupole coupling, as NMR sees it, is C_Q = eQV_zz/h, where V_zz is the largest principal value in size of the electric field gradient at the nucleus, with the atoms at rest and no spin. η is that tensor's asymmetry, from 0 to 1, and near 1 the sign of C_Q means little. Q is 2.85783 for ²H, −25.58 for ¹⁷O, 772 for ¹¹⁵In, 107 for ⁷¹Ga and 122 for ⁶⁷Zn, in mb (Pyykkö, Mol. Phys. 116, 1328, 2018), the last good to 8%. The cores are frozen, so their polarisation is left out. The atoms described are any H, any hydroxyl's O, the nearest metal to any H on metal and, where electrons are trapped, the nearby metal or pair of metals whose spheres gain most s electrons in r²SCAN. Beside an H, those must also match the metals that hold the electrons in our DFT code. If that leaves no O or no metal, the most changed one is added, which is that within 4 Å whose 1s level the defect moves most, up or down. In, Ga and Zn count as bonded to O within 2.65, 2.35 and 2.5 Å, and to H within 2.45, 2.2 and 2.25, and H to O within 1.3. Against PySCF's r²SCAN with all electrons in 11 small molecules, the gradients at In, Ga and Zn were on average 10 to 12% too small with the usual potentials, and 2 to 4% with semicore ones, which free the next s and p shells. With either they were about 4% too small at O, and 3% too large at H. In four cells of amorphous InGaZnO₄, semicore potentials raised In's by 10%, Ga's by 9% and Zn's by 4%. No value here is corrected for that. In five defects' cells with the usual potentials, a cutoff of 600 eV or four k-points moved an element's in r²SCAN by under 1% on average. No larger cell was tried, and no second code has repeated a film. Against seven measured couplings of Zn, Ga and O in crystalline oxides and hydroxides, r²SCAN's median miss was 20%, which misses our bar of 15%, LAK's 20% and HSE06's 18%. r²SCAN's were 20 to 26% too small at three Ga, 43% at the one Zn, and up to 17% too large at three O. With semicore potentials, which we tried afterwards, its median miss was 18%. We found none at In or H, or in a film."], "members": [{"member": "cell 1, site 120, O 93 (In4)", "note": "Its form leaves a lasting rearrangement of the film.", "r²SCAN": 2.46, "LAK": 2.4, "HSE06": 2.53}, {"member": "cell 1, site 121, O 125 (InGaZn)", "r²SCAN": 5.53, "LAK": 5.25, "HSE06": 5.67}, {"r²SCAN": 5.54, "LAK": 5.12, "HSE06": 5.79}, {"member": "cell 2, site 107, O 163 (In2Ga)", "note": "Its form leaves a lasting rearrangement of the film.", "r²SCAN": 5.64, "LAK": 5.29, "HSE06": 5.84}, {"member": "cell 2, site 113, O 94 (In2Ga2)", "r²SCAN": 3.12, "LAK": 2.89, "HSE06": 3.3}, {"member": "cell 2, site 73, O 92 (GaZn3)", "r²SCAN": 1.76, "LAK": 1.66, "HSE06": 1.84}, {"member": "cell 3, site 123, O 128 (In4)", "r²SCAN": 2.24, "LAK": 2.11, "HSE06": 2.31}, {"r²SCAN": 2.38, "LAK": 2.31, "HSE06": 2.41}, {"member": "cell 4, site 132, O 92 (In3Zn)", "r²SCAN": 2.42, "LAK": 2.22, "HSE06": 2.66}, {"member": "cell 4, site 80, O 127 (GaZn2)", "r²SCAN": 4.67, "LAK": 4.29, "HSE06": 4.88}, {"member": "cell 5, site 151, O 160 (In2Zn2)", "r²SCAN": 2.34, "LAK": 2.23, "HSE06": 2.41}, {"member": "cell 5, site 72, O 142 (InGaZn2)", "r²SCAN": 2.91, "LAK": 2.82, "HSE06": 3.0}, {"member": "cell 5, site 96, O 154 (In2GaZn)", "r²SCAN": 2.81, "LAK": 2.68, "HSE06": 2.96}, {"member": "cell 6, site 136, O 113 (InZn3)", "r²SCAN": 1.69, "LAK": 1.62, "HSE06": 1.75}, {"member": "cell 6, site 152, O 153 (InGa2Zn)", "r²SCAN": 4.18, "LAK": 3.86, "HSE06": 4.39}, {"member": "cell 6, site 86, O 76 (In2GaZn)", "r²SCAN": 3.45, "LAK": 3.27, "HSE06": 3.62}]}, {"quantity": "the size of ⁶⁷Zn's C_Q at a metal with a share of the trapped electrons at charge −1 (with two electrons trapped on metals), in MHz", "methods_and_checks": ["Plane-wave PAW DFT in VASP 6.6.1, with the potentials In_d, Ga_d_GW, Zn, O and H, at 450 eV, in a periodic amorphous cell of about 72 metal atoms, made self-consistent at the one k-point (¼, ¼, ¼). Each run begins with a rough one in PBEsol, which in a charged cell gives a BRMIX warning, as it starts from neutral atoms. Every run is a single point at a structure that r²SCAN relaxed in our DFT code, in a cell that a learned potential had quenched. A defect's structure is a minimum from a search about one site. It needn't be the lowest there, nor its charge the stable one. The cell has one defect for about 100 O, and a uniform background cancels any charge. Its O are matched to the perfect film's by the least movement, which also names any vacant site, and a distance from the defect is from the nearest of that site and its H. r²SCAN and LAK are meta-GGAs, and HSE06 is a screened hybrid. A quadrupole coupling, as NMR sees it, is C_Q = eQV_zz/h, where V_zz is the largest principal value in size of the electric field gradient at the nucleus, with the atoms at rest and no spin. η is that tensor's asymmetry, from 0 to 1, and near 1 the sign of C_Q means little. Q is 2.85783 for ²H, −25.58 for ¹⁷O, 772 for ¹¹⁵In, 107 for ⁷¹Ga and 122 for ⁶⁷Zn, in mb (Pyykkö, Mol. Phys. 116, 1328, 2018), the last good to 8%. The cores are frozen, so their polarisation is left out. The atoms described are any H, any hydroxyl's O, the nearest metal to any H on metal and, where electrons are trapped, the nearby metal or pair of metals whose spheres gain most s electrons in r²SCAN. Beside an H, those must also match the metals that hold the electrons in our DFT code. If that leaves no O or no metal, the most changed one is added, which is that within 4 Å whose 1s level the defect moves most, up or down. In, Ga and Zn count as bonded to O within 2.65, 2.35 and 2.5 Å, and to H within 2.45, 2.2 and 2.25, and H to O within 1.3. Against PySCF's r²SCAN with all electrons in 11 small molecules, the gradients at In, Ga and Zn were on average 10 to 12% too small with the usual potentials, and 2 to 4% with semicore ones, which free the next s and p shells. With either they were about 4% too small at O, and 3% too large at H. In four cells of amorphous InGaZnO₄, semicore potentials raised In's by 10%, Ga's by 9% and Zn's by 4%. No value here is corrected for that. In five defects' cells with the usual potentials, a cutoff of 600 eV or four k-points moved an element's in r²SCAN by under 1% on average. No larger cell was tried, and no second code has repeated a film. Against seven measured couplings of Zn, Ga and O in crystalline oxides and hydroxides, r²SCAN's median miss was 20%, which misses our bar of 15%, LAK's 20% and HSE06's 18%. r²SCAN's were 20 to 26% too small at three Ga, 43% at the one Zn, and up to 17% too large at three O. With semicore potentials, which we tried afterwards, its median miss was 18%. We found none at In or H, or in a film."], "members": [{"member": "cell 1, site 120, Zn 70 (3 O)", "note": "Its form is of a sort that in HSE06 is almost never as stable as charge +1, except in Ga-rich films with no In.", "r²SCAN": 15.9, "LAK": 16.5, "HSE06": 16.6}, {"member": "cell 2, site 107, Zn 51 (3 O)", "note": "Its form is shallow in r²SCAN, and may ionise in a larger cell. Its form lies over another that a wider search found at its site. Its form is of a sort that in HSE06 is almost never as stable as charge +1, except in Ga-rich films with no In.", "r²SCAN": 26.4, "LAK": 26.5, "HSE06": 27.3}, {"member": "cell 2, site 73, Zn 65 (3 O)", "note": "Its form is shallow in r²SCAN, and may ionise in a larger cell. Its form lies over another that a wider search found at its site. Its form is of a sort that in HSE06 is almost never as stable as charge +1, except in Ga-rich films with no In.", "r²SCAN": 12.9, "LAK": 13.2, "HSE06": 13.5}, {"member": "cell 4, site 127, Zn 59 (3 O)", "note": "Its form is shallow in r²SCAN, and may ionise in a larger cell. Its form lies over another that a wider search found at its site. Its form is of a sort that in HSE06 is almost never as stable as charge +1, except in Ga-rich films with no In.", "r²SCAN": 13.8, "LAK": 14.6, "HSE06": 14.7}, {"member": "cell 6, site 152, from a later search, Zn 59 (2 O and 1 H)", "note": "Its form is shallow in r²SCAN, and may ionise in a larger cell. Its form lies over another that a wider search found at its site. Its form is of a sort that in HSE06 is almost never as stable as charge +1, except in Ga-rich films with no In.", "r²SCAN": 11.5, "LAK": 11.3, "HSE06": 12.1}], "agreement": {"margin": 0.2, "all methods": {"on_each_member's_sign": {"agree": 5, "disagree": 0}, "on_each_pair's_order": {"agree": 10, "disagree": 0}}, "LAK against r²SCAN": {"on_each_member's_sign": {"agree": 5, "disagree": 0}, "on_each_pair's_order": {"agree": 10, "disagree": 0}, "mean_difference": 0.32, "mean_absolute_difference_as_percent_of_the_mean_size": 2.5, "mean_absolute_difference_in_changes_between_members_as_percent_of_their_mean_size": 7.6}, "HSE06 against r²SCAN": {"on_each_member's_sign": {"agree": 5, "disagree": 0}, "on_each_pair's_order": {"agree": 10, "disagree": 0}, "mean_difference": 0.74, "mean_absolute_difference_as_percent_of_the_mean_size": 4.6, "mean_absolute_difference_in_changes_between_members_as_percent_of_their_mean_size": 2.7}}}, {"quantity": "the size of ⁷¹Ga's C_Q at a metal with a share of the trapped electrons at charge −1 (with two electrons trapped on metals), in MHz", "methods_and_checks": ["Plane-wave PAW DFT in VASP 6.6.1, with the potentials In_d, Ga_d_GW, Zn, O and H, at 450 eV, in a periodic amorphous cell of about 72 metal atoms, made self-consistent at the one k-point (¼, ¼, ¼). Each run begins with a rough one in PBEsol, which in a charged cell gives a BRMIX warning, as it starts from neutral atoms. Every run is a single point at a structure that r²SCAN relaxed in our DFT code, in a cell that a learned potential had quenched. A defect's structure is a minimum from a search about one site. It needn't be the lowest there, nor its charge the stable one. The cell has one defect for about 100 O, and a uniform background cancels any charge. Its O are matched to the perfect film's by the least movement, which also names any vacant site, and a distance from the defect is from the nearest of that site and its H. r²SCAN and LAK are meta-GGAs, and HSE06 is a screened hybrid. A quadrupole coupling, as NMR sees it, is C_Q = eQV_zz/h, where V_zz is the largest principal value in size of the electric field gradient at the nucleus, with the atoms at rest and no spin. η is that tensor's asymmetry, from 0 to 1, and near 1 the sign of C_Q means little. Q is 2.85783 for ²H, −25.58 for ¹⁷O, 772 for ¹¹⁵In, 107 for ⁷¹Ga and 122 for ⁶⁷Zn, in mb (Pyykkö, Mol. Phys. 116, 1328, 2018), the last good to 8%. The cores are frozen, so their polarisation is left out. The atoms described are any H, any hydroxyl's O, the nearest metal to any H on metal and, where electrons are trapped, the nearby metal or pair of metals whose spheres gain most s electrons in r²SCAN. Beside an H, those must also match the metals that hold the electrons in our DFT code. If that leaves no O or no metal, the most changed one is added, which is that within 4 Å whose 1s level the defect moves most, up or down. In, Ga and Zn count as bonded to O within 2.65, 2.35 and 2.5 Å, and to H within 2.45, 2.2 and 2.25, and H to O within 1.3. Against PySCF's r²SCAN with all electrons in 11 small molecules, the gradients at In, Ga and Zn were on average 10 to 12% too small with the usual potentials, and 2 to 4% with semicore ones, which free the next s and p shells. With either they were about 4% too small at O, and 3% too large at H. In four cells of amorphous InGaZnO₄, semicore potentials raised In's by 10%, Ga's by 9% and Zn's by 4%. No value here is corrected for that. In five defects' cells with the usual potentials, a cutoff of 600 eV or four k-points moved an element's in r²SCAN by under 1% on average. No larger cell was tried, and no second code has repeated a film. Against seven measured couplings of Zn, Ga and O in crystalline oxides and hydroxides, r²SCAN's median miss was 20%, which misses our bar of 15%, LAK's 20% and HSE06's 18%. r²SCAN's were 20 to 26% too small at three Ga, 43% at the one Zn, and up to 17% too large at three O. With semicore potentials, which we tried afterwards, its median miss was 18%. We found none at In or H, or in a film."], "members": [{"note": "Its form is shallow in r²SCAN, and may ionise in a larger cell. Its form leaves a lasting rearrangement of the film. Its form lies over another that a wider search found at its site. Its form is of a sort that in HSE06 is almost never as stable as charge +1, except in Ga-rich films with no In.", "r²SCAN": 28.0, "LAK": 29.1, "HSE06": 29.2}, {"member": "cell 2, site 107, from a later search, Ga 42 (3 O)", "note": "Its form is of a sort that in HSE06 is almost never as stable as charge +1, except in Ga-rich films with no In.", "r²SCAN": 16.1, "LAK": 17.8, "HSE06": 17.3}, {"note": "Its form is shallow in r²SCAN, and may ionise in a larger cell. Its form lies over another that a wider search found at its site. Its form is of a sort that in HSE06 is almost never as stable as charge +1, except in Ga-rich films with no In.", "r²SCAN": 15.3, "LAK": 17.1, "HSE06": 16.4}, {"member": "cell 5, site 96, Ga 45 (3 O)", "note": "Its form is shallow in r²SCAN, and may ionise in a larger cell. Its form leaves a lasting rearrangement of the film. Its form lies over another that a wider search found at its site. Its form is of a sort that in HSE06 is almost never as stable as charge +1, except in Ga-rich films with no In.", "r²SCAN": 19.9, "LAK": 20.5, "HSE06": 20.2}, {"member": "cell 6, site 152, from a later search, Ga 45 (3 O)", "note": "Its form is shallow in r²SCAN, and may ionise in a larger cell. Its form lies over another that a wider search found at its site. Its form is of a sort that in HSE06 is almost never as stable as charge +1, except in Ga-rich films with no In.", "r²SCAN": 33.1, "LAK": 33.9, "HSE06": 34.3}], "agreement": {"margin": 0.2, "all methods": {"on_each_member's_sign": {"agree": 5, "disagree": 0}, "on_each_pair's_order": {"agree": 10, "disagree": 0}}, "LAK against r²SCAN": {"on_each_member's_sign": {"agree": 5, "disagree": 0}, "on_each_pair's_order": {"agree": 10, "disagree": 0}, "mean_difference": 1.2, "mean_absolute_difference_as_percent_of_the_mean_size": 5.3, "mean_absolute_difference_in_changes_between_members_as_percent_of_their_mean_size": 6.9}, "HSE06 against r²SCAN": {"on_each_member's_sign": {"agree": 5, "disagree": 0}, "on_each_pair's_order": {"agree": 10, "disagree": 0}, "mean_difference": 1.0, "mean_absolute_difference_as_percent_of_the_mean_size": 4.4, "mean_absolute_difference_in_changes_between_members_as_percent_of_their_mean_size": 4.0}}}, {"quantity": "the size of ¹¹⁵In's C_Q at the nearest metal to an H on metal at charge −1 (with two electrons trapped on metals), in MHz", "methods_and_checks": ["Plane-wave PAW DFT in VASP 6.6.1, with the potentials In_d, Ga_d_GW, Zn, O and H, at 450 eV, in a periodic amorphous cell of about 72 metal atoms, made self-consistent at the one k-point (¼, ¼, ¼). Each run begins with a rough one in PBEsol, which in a charged cell gives a BRMIX warning, as it starts from neutral atoms. Every run is a single point at a structure that r²SCAN relaxed in our DFT code, in a cell that a learned potential had quenched. A defect's structure is a minimum from a search about one site. It needn't be the lowest there, nor its charge the stable one. The cell has one defect for about 100 O, and a uniform background cancels any charge. Its O are matched to the perfect film's by the least movement, which also names any vacant site, and a distance from the defect is from the nearest of that site and its H. r²SCAN and LAK are meta-GGAs, and HSE06 is a screened hybrid. A quadrupole coupling, as NMR sees it, is C_Q = eQV_zz/h, where V_zz is the largest principal value in size of the electric field gradient at the nucleus, with the atoms at rest and no spin. η is that tensor's asymmetry, from 0 to 1, and near 1 the sign of C_Q means little. Q is 2.85783 for ²H, −25.58 for ¹⁷O, 772 for ¹¹⁵In, 107 for ⁷¹Ga and 122 for ⁶⁷Zn, in mb (Pyykkö, Mol. Phys. 116, 1328, 2018), the last good to 8%. The cores are frozen, so their polarisation is left out. The atoms described are any H, any hydroxyl's O, the nearest metal to any H on metal and, where electrons are trapped, the nearby metal or pair of metals whose spheres gain most s electrons in r²SCAN. Beside an H, those must also match the metals that hold the electrons in our DFT code. If that leaves no O or no metal, the most changed one is added, which is that within 4 Å whose 1s level the defect moves most, up or down. In, Ga and Zn count as bonded to O within 2.65, 2.35 and 2.5 Å, and to H within 2.45, 2.2 and 2.25, and H to O within 1.3. Against PySCF's r²SCAN with all electrons in 11 small molecules, the gradients at In, Ga and Zn were on average 10 to 12% too small with the usual potentials, and 2 to 4% with semicore ones, which free the next s and p shells. With either they were about 4% too small at O, and 3% too large at H. In four cells of amorphous InGaZnO₄, semicore potentials raised In's by 10%, Ga's by 9% and Zn's by 4%. No value here is corrected for that. In five defects' cells with the usual potentials, a cutoff of 600 eV or four k-points moved an element's in r²SCAN by under 1% on average. No larger cell was tried, and no second code has repeated a film. Against seven measured couplings of Zn, Ga and O in crystalline oxides and hydroxides, r²SCAN's median miss was 20%, which misses our bar of 15%, LAK's 20% and HSE06's 18%. r²SCAN's were 20 to 26% too small at three Ga, 43% at the one Zn, and up to 17% too large at three O. With semicore potentials, which we tried afterwards, its median miss was 18%. We found none at In or H, or in a film."], "members": [{"note": "Its form is shallow in r²SCAN, and may ionise in a larger cell. Its form leaves a lasting rearrangement of the film. Its form lies over another that a wider search found at its site. Its form is of a sort that in HSE06 is almost never as stable as charge +1, except in Ga-rich films with no In.", "r²SCAN": 224.0, "LAK": 222.0, "HSE06": 232.0}, {"member": "cell 2, site 107, from a later search, In 18 (4 O and 1 H)", "note": "Its form is of a sort that in HSE06 is almost never as stable as charge +1, except in Ga-rich films with no In.", "r²SCAN": 320.0, "LAK": 315.0, "HSE06": 336.0}, {"member": "cell 2, site 113, In 3 (5 O and 1 H)", "note": "Its form is shallow in r²SCAN, and may ionise in a larger cell. Its form is of a sort that in HSE06 is almost never as stable as charge +1, except in Ga-rich films with no In.", "r²SCAN": 302.0, "LAK": 301.0, "HSE06": 315.0}, {"member": "cell 2, site 73, In 6 (3 O and 1 H)", "note": "Its form is shallow in r²SCAN, and may ionise in a larger cell. Its form lies over another that a wider search found at its site. Its form is of a sort that in HSE06 is almost never as stable as charge +1, except in Ga-rich films with no In.", "r²SCAN": 153.0, "LAK": 150.0, "HSE06": 157.0}, {"member": "cell 4, site 127, In 15 (5 O and 1 H)", "note": "Its form is shallow in r²SCAN, and may ionise in a larger cell. Its form lies over another that a wider search found at its site. Its form is of a sort that in HSE06 is almost never as stable as charge +1, except in Ga-rich films with no In.", "r²SCAN": 185.0, "LAK": 183.0, "HSE06": 191.0}, {"member": "cell 5, site 72, In 11 (5 O and 1 H)", "note": "Its form is shallow in r²SCAN, and may ionise in a larger cell. Its form is of a sort that in HSE06 is almost never as stable as charge +1, except in Ga-rich films with no In.", "r²SCAN": 182.0, "LAK": 181.0, "HSE06": 186.0}], "agreement": {"margin": 2.0, "all methods": {"on_each_member's_sign": {"agree": 6, "disagree": 0}, "on_each_pair's_order": {"agree": 14, "disagree": 0, "too_close_to_tell": 1}}, "LAK against r²SCAN": {"on_each_member's_sign": {"agree": 6, "disagree": 0}, "on_each_pair's_order": {"agree": 14, "disagree": 0, "too_close_to_tell": 1}, "mean_difference": -2.33, "mean_absolute_difference_as_percent_of_the_mean_size": 1.0, "mean_absolute_difference_in_changes_between_members_as_percent_of_their_mean_size": 2.1}, "HSE06 against r²SCAN": {"on_each_member's_sign": {"agree": 6, "disagree": 0}, "on_each_pair's_order": {"agree": 15, "disagree": 0}, "mean_difference": 8.5, "mean_absolute_difference_as_percent_of_the_mean_size": 3.7, "mean_absolute_difference_in_changes_between_members_as_percent_of_their_mean_size": 7.2}}}, {"quantity": "the size of ⁶⁷Zn's C_Q at the nearest metal to an H on metal at charge −1 (with two electrons trapped on metals), in MHz", "methods_and_checks": ["Plane-wave PAW DFT in VASP 6.6.1, with the potentials In_d, Ga_d_GW, Zn, O and H, at 450 eV, in a periodic amorphous cell of about 72 metal atoms, made self-consistent at the one k-point (¼, ¼, ¼). Each run begins with a rough one in PBEsol, which in a charged cell gives a BRMIX warning, as it starts from neutral atoms. Every run is a single point at a structure that r²SCAN relaxed in our DFT code, in a cell that a learned potential had quenched. A defect's structure is a minimum from a search about one site. It needn't be the lowest there, nor its charge the stable one. The cell has one defect for about 100 O, and a uniform background cancels any charge. Its O are matched to the perfect film's by the least movement, which also names any vacant site, and a distance from the defect is from the nearest of that site and its H. r²SCAN and LAK are meta-GGAs, and HSE06 is a screened hybrid. A quadrupole coupling, as NMR sees it, is C_Q = eQV_zz/h, where V_zz is the largest principal value in size of the electric field gradient at the nucleus, with the atoms at rest and no spin. η is that tensor's asymmetry, from 0 to 1, and near 1 the sign of C_Q means little. Q is 2.85783 for ²H, −25.58 for ¹⁷O, 772 for ¹¹⁵In, 107 for ⁷¹Ga and 122 for ⁶⁷Zn, in mb (Pyykkö, Mol. Phys. 116, 1328, 2018), the last good to 8%. The cores are frozen, so their polarisation is left out. The atoms described are any H, any hydroxyl's O, the nearest metal to any H on metal and, where electrons are trapped, the nearby metal or pair of metals whose spheres gain most s electrons in r²SCAN. Beside an H, those must also match the metals that hold the electrons in our DFT code. If that leaves no O or no metal, the most changed one is added, which is that within 4 Å whose 1s level the defect moves most, up or down. In, Ga and Zn count as bonded to O within 2.65, 2.35 and 2.5 Å, and to H within 2.45, 2.2 and 2.25, and H to O within 1.3. Against PySCF's r²SCAN with all electrons in 11 small molecules, the gradients at In, Ga and Zn were on average 10 to 12% too small with the usual potentials, and 2 to 4% with semicore ones, which free the next s and p shells. With either they were about 4% too small at O, and 3% too large at H. In four cells of amorphous InGaZnO₄, semicore potentials raised In's by 10%, Ga's by 9% and Zn's by 4%. No value here is corrected for that. In five defects' cells with the usual potentials, a cutoff of 600 eV or four k-points moved an element's in r²SCAN by under 1% on average. No larger cell was tried, and no second code has repeated a film. Against seven measured couplings of Zn, Ga and O in crystalline oxides and hydroxides, r²SCAN's median miss was 20%, which misses our bar of 15%, LAK's 20% and HSE06's 18%. r²SCAN's were 20 to 26% too small at three Ga, 43% at the one Zn, and up to 17% too large at three O. With semicore potentials, which we tried afterwards, its median miss was 18%. We found none at In or H, or in a film."], "members": [{"member": "cell 2, site 107, Zn 71 (3 O and 1 H)", "note": "Its form is shallow in r²SCAN, and may ionise in a larger cell. Its form lies over another that a wider search found at its site. Its form is of a sort that in HSE06 is almost never as stable as charge +1, except in Ga-rich films with no In.", "r²SCAN": 20.1, "LAK": 20.3, "HSE06": 21.0}, {"member": "cell 2, site 73, from a later search, Zn 65 (3 O and 1 H)", "note": "Its form is of a sort that in HSE06 is almost never as stable as charge +1, except in Ga-rich films with no In.", "r²SCAN": 14.0, "LAK": 14.4, "HSE06": 14.7}, {"member": "cell 3, site 123, Zn 63 (3 O and 1 H)", "note": "Its form is shallow in r²SCAN, and may ionise in a larger cell. Its form lies over another that a wider search found at its site. Its form is of a sort that in HSE06 is almost never as stable as charge +1, except in Ga-rich films with no In.", "r²SCAN": 15.0, "LAK": 15.1, "HSE06": 15.4}, {"note": "Its form is shallow in r²SCAN, and may ionise in a larger cell. Its form lies over another that a wider search found at its site. Its form is of a sort that in HSE06 is almost never as stable as charge +1, except in Ga-rich films with no In.", "r²SCAN": 23.6, "LAK": 24.1, "HSE06": 24.3}, {"member": "cell 4, site 132, Zn 53 (4 O and 1 H)", "note": "Its form is shallow in r²SCAN, and may ionise in a larger cell. Its form lies over another that a wider search found at its site. Its form is of a sort that in HSE06 is almost never as stable as charge +1, except in Ga-rich films with no In.", "r²SCAN": 25.6, "LAK": 26.3, "HSE06": 26.4}, {"member": "cell 4, site 132, from a later search, Zn 53 (3 O and 1 H)", "note": "Its form is shallow in r²SCAN, and may ionise in a larger cell. Its form is of a sort that in HSE06 is almost never as stable as charge +1, except in Ga-rich films with no In.", "r²SCAN": 31.9, "LAK": 32.4, "HSE06": 32.5}, {"member": "cell 5, site 151, Zn 48 (3 O and 1 H)", "note": "Its form lies over another that a wider search found at its site. Its form is of a sort that in HSE06 is almost never as stable as charge +1, except in Ga-rich films with no In.", "r²SCAN": 24.6, "LAK": 24.8, "HSE06": 24.9}, {"member": "cell 6, site 136, Zn 71 (3 O and 1 H)", "note": "Its form is shallow in r²SCAN, and may ionise in a larger cell. Its form is of a sort that in HSE06 is almost never as stable as charge +1, except in Ga-rich films with no In.", "LAK": 17.3, "HSE06": 17.1}]}, {"quantity": "the size of ⁶⁷Zn's C_Q at the nearest metal to an H on metal at charge +1, in MHz", "methods_and_checks": ["Plane-wave PAW DFT in VASP 6.6.1, with the potentials In_d, Ga_d_GW, Zn, O and H, at 450 eV, in a periodic amorphous cell of about 72 metal atoms, made self-consistent at the one k-point (¼, ¼, ¼). Each run begins with a rough one in PBEsol, which in a charged cell gives a BRMIX warning, as it starts from neutral atoms. Every run is a single point at a structure that r²SCAN relaxed in our DFT code, in a cell that a learned potential had quenched. A defect's structure is a minimum from a search about one site. It needn't be the lowest there, nor its charge the stable one. The cell has one defect for about 100 O, and a uniform background cancels any charge. Its O are matched to the perfect film's by the least movement, which also names any vacant site, and a distance from the defect is from the nearest of that site and its H. r²SCAN and LAK are meta-GGAs, and HSE06 is a screened hybrid. A quadrupole coupling, as NMR sees it, is C_Q = eQV_zz/h, where V_zz is the largest principal value in size of the electric field gradient at the nucleus, with the atoms at rest and no spin. η is that tensor's asymmetry, from 0 to 1, and near 1 the sign of C_Q means little. Q is 2.85783 for ²H, −25.58 for ¹⁷O, 772 for ¹¹⁵In, 107 for ⁷¹Ga and 122 for ⁶⁷Zn, in mb (Pyykkö, Mol. Phys. 116, 1328, 2018), the last good to 8%. The cores are frozen, so their polarisation is left out. The atoms described are any H, any hydroxyl's O, the nearest metal to any H on metal and, where electrons are trapped, the nearby metal or pair of metals whose spheres gain most s electrons in r²SCAN. Beside an H, those must also match the metals that hold the electrons in our DFT code. If that leaves no O or no metal, the most changed one is added, which is that within 4 Å whose 1s level the defect moves most, up or down. In, Ga and Zn count as bonded to O within 2.65, 2.35 and 2.5 Å, and to H within 2.45, 2.2 and 2.25, and H to O within 1.3. Against PySCF's r²SCAN with all electrons in 11 small molecules, the gradients at In, Ga and Zn were on average 10 to 12% too small with the usual potentials, and 2 to 4% with semicore ones, which free the next s and p shells. With either they were about 4% too small at O, and 3% too large at H. In four cells of amorphous InGaZnO₄, semicore potentials raised In's by 10%, Ga's by 9% and Zn's by 4%. No value here is corrected for that. In five defects' cells with the usual potentials, a cutoff of 600 eV or four k-points moved an element's in r²SCAN by under 1% on average. No larger cell was tried, and no second code has repeated a film. Against seven measured couplings of Zn, Ga and O in crystalline oxides and hydroxides, r²SCAN's median miss was 20%, which misses our bar of 15%, LAK's 20% and HSE06's 18%. r²SCAN's were 20 to 26% too small at three Ga, 43% at the one Zn, and up to 17% too large at three O. With semicore potentials, which we tried afterwards, its median miss was 18%. We found none at In or H, or in a film."], "members": [{"member": "cell 2, site 107, Zn 71 (4 O and 1 H)", "note": "Its form leaves a lasting rearrangement of the film.", "r²SCAN": 17.8, "LAK": 18.1, "HSE06": 18.6}, {"member": "cell 3, site 123, Zn 49 (3 O and 1 H)", "r²SCAN": 24.1, "LAK": 24.2, "HSE06": 24.4}, {"member": "cell 4, site 80, Zn 64 (3 O and 1 H)", "r²SCAN": 26.8, "LAK": 27.3, "HSE06": 27.3}]}, {"quantity": "the size of ¹¹⁵In's C_Q at the nearest metal to an H on metal at charge +1, in MHz", "methods_and_checks": ["Plane-wave PAW DFT in VASP 6.6.1, with the potentials In_d, Ga_d_GW, Zn, O and H, at 450 eV, in a periodic amorphous cell of about 72 metal atoms, made self-consistent at the one k-point (¼, ¼, ¼). Each run begins with a rough one in PBEsol, which in a charged cell gives a BRMIX warning, as it starts from neutral atoms. Every run is a single point at a structure that r²SCAN relaxed in our DFT code, in a cell that a learned potential had quenched. A defect's structure is a minimum from a search about one site. It needn't be the lowest there, nor its charge the stable one. The cell has one defect for about 100 O, and a uniform background cancels any charge. Its O are matched to the perfect film's by the least movement, which also names any vacant site, and a distance from the defect is from the nearest of that site and its H. r²SCAN and LAK are meta-GGAs, and HSE06 is a screened hybrid. A quadrupole coupling, as NMR sees it, is C_Q = eQV_zz/h, where V_zz is the largest principal value in size of the electric field gradient at the nucleus, with the atoms at rest and no spin. η is that tensor's asymmetry, from 0 to 1, and near 1 the sign of C_Q means little. Q is 2.85783 for ²H, −25.58 for ¹⁷O, 772 for ¹¹⁵In, 107 for ⁷¹Ga and 122 for ⁶⁷Zn, in mb (Pyykkö, Mol. Phys. 116, 1328, 2018), the last good to 8%. The cores are frozen, so their polarisation is left out. The atoms described are any H, any hydroxyl's O, the nearest metal to any H on metal and, where electrons are trapped, the nearby metal or pair of metals whose spheres gain most s electrons in r²SCAN. Beside an H, those must also match the metals that hold the electrons in our DFT code. If that leaves no O or no metal, the most changed one is added, which is that within 4 Å whose 1s level the defect moves most, up or down. In, Ga and Zn count as bonded to O within 2.65, 2.35 and 2.5 Å, and to H within 2.45, 2.2 and 2.25, and H to O within 1.3. Against PySCF's r²SCAN with all electrons in 11 small molecules, the gradients at In, Ga and Zn were on average 10 to 12% too small with the usual potentials, and 2 to 4% with semicore ones, which free the next s and p shells. With either they were about 4% too small at O, and 3% too large at H. In four cells of amorphous InGaZnO₄, semicore potentials raised In's by 10%, Ga's by 9% and Zn's by 4%. No value here is corrected for that. In five defects' cells with the usual potentials, a cutoff of 600 eV or four k-points moved an element's in r²SCAN by under 1% on average. No larger cell was tried, and no second code has repeated a film. Against seven measured couplings of Zn, Ga and O in crystalline oxides and hydroxides, r²SCAN's median miss was 20%, which misses our bar of 15%, LAK's 20% and HSE06's 18%. r²SCAN's were 20 to 26% too small at three Ga, 43% at the one Zn, and up to 17% too large at three O. With semicore potentials, which we tried afterwards, its median miss was 18%. We found none at In or H, or in a film."], "members": [{"member": "cell 2, site 113, In 14 (4 O and 1 H)", "r²SCAN": 240.0, "LAK": 238.0, "HSE06": 257.0}, {"member": "cell 2, site 73, In 6 (4 O and 1 H)", "r²SCAN": 154.0, "HSE06": 159.0}, {"member": "cell 3, site 76, In 27 (5 O and 1 H)"}, {"member": "cell 4, site 127, In 4 (5 O and 1 H)", "r²SCAN": 236.0, "LAK": 235.0, "HSE06": 247.0}, {"member": "cell 4, site 132, In 6 (4 O and 1 H)", "r²SCAN": 218.0, "LAK": 216.0, "HSE06": 233.0}, {"member": "cell 5, site 151, In 30 (4 O and 1 H)", "r²SCAN": 159.0, "LAK": 158.0, "HSE06": 165.0}, {"member": "cell 5, site 72, In 12 (5 O and 1 H)", "LAK": 168.0, "HSE06": 176.0}]}]}